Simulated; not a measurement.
{"formula": "Na3YBi2Se6", "space_group": "C2/m", "property": "refractive index and optical absorption", "method": {"name": "r²SCAN+rVV10 by independent particles, moved to HSE06's gap, without excitons, local fields, phonons or spin–orbit coupling", "program": "dft", "known_error": "In our tests on 54 crystals with direct gaps over 1.2 eV, it missed the refractive index measured below the gap by 3% on average, while Abbe numbers were about a quarter too high, and absorption near the edge was often only half the measured."}, "notes": ["If p, d or f levels of Bi form a band edge, spin–orbit coupling mixes them, which can brighten a weak or forbidden transition, though not one that parity forbids.", "The onsets share the error of HSE06's gap. In our tests on 56 compounds of Tl, Pb or Bi, HSE06 without spin–orbit coupling missed the measured gap by 0.5 eV on average, and was usually too wide.", "Coordinates of k are in the reciprocal axes of the conventional cell.", "The remaining notes are on the crystal's structure and ground state.", "Without spin–orbit coupling, the gap in r²SCAN+rVV10 of a compound of Pb, Bi or Po can be far wider than the real one, as it is in PbTe and Bi₂Te₃.", "With spin–orbit coupling a gap in r²SCAN+rVV10 is usually too narrow, so it needn't be nearer the real one than the gap without."], "caution": "Some of these results are doubtful; see the notes after them.", "structure": {"cell": {"a": 7.217, "b": 12.501, "c": 7.323, "beta": 109.16}, "sites": [["Na", "2a", 0, 0, 0], ["Na", "4g", 0, 0.3284, 0], ["Y", "2d", 0, 0.5, 0.5], ["Bi", "4h", 0, 0.1659, 0.5], ["Se", "4i", 0.2529, 0, 0.7397], ["Se", "8j", 0.2428, 0.3365, 0.7381]], "relaxed_in": "r²SCAN+rVV10", "starting_structure": "a calculated one from the Alexandria database"}, "values": {"refractive_index_at_long_wavelengths": 2.86, "electronic_permittivity": 8.19, "refractive_index_at_589_nm": 3.24, "refractive_index_at_589_nm_by_polarisation": {"perpendicular to the ab plane": 2.98, "along a": 3.35, "along b": 3.36}, "birefringence_at_long_wavelengths": 0.234, "birefringence_at_589_nm": 0.372, "abbe_number": null, "onset_of_direct_absorption_at_1_per_μm_eV": 2.88, "onset_above_band_gap_eV": 0.49, "onset_of_direct_absorption_at_10_per_μm_eV": 2.97, "direct_absorption_at_589_nm_per_μm": 0, "efficiency_of_an_ideal_solar_cell_0.5_μm_thick_by_direct_absorption_percent": 5.8}, "ground_state": {"method": "r²SCAN+rVV10", "program": "dft", "energy_above_hull_meV_per_atom": 2, "magnetic_order": "none"}, "notes_on_the_results": {"notes": ["Every transition is moved up by 0.28 eV, which makes the least direct gap 2.65 eV, as in HSE06. The band gap in HSE06 is 2.38 eV, and without phonons nothing is absorbed between the two.", "The transition across r²SCAN+rVV10's least direct gap, at the zone-boundary point k = (0, 0, 0.5), is forbidden or nearly so: its Kane energy 2|p|²/m is under 0.01 eV. The first transition at that point whose mean Kane energy is 1 eV or more lies 0.34 eV higher.", "The polarisations' onsets lie close together: their spread, from where one reaches 1 per μm to where all do, is 0.04 eV.", "Up to 10 eV, the mean ε₂, smoothed by 0.1 eV, has peaks of 19 at 4.1 eV and 5.8 at 6.5 eV.", "The mean index rises by 0.4049 from 656 to 486 nm, for an Abbe number of 5.5, which doesn't count, since the crystal absorbs at or near those wavelengths.", "Sunlight (AM1.5G) offers 7.7 mA/cm² above the band gap of 2.38 eV, of which a film 500 nm thick on a mirror, with no reflection at its front, absorbs 3.1 by direct transitions. With only the radiative loss of a perfect absorber with that gap, a film's efficiency would be 5.8%.", "Spin–orbit coupling, which is left out, narrows the least direct gap by 0.62 eV, and may move the onsets by as much. The absorption at 589 nm could then be much stronger. A solar cell's efficiency could be far from this one."]}, "run_times": {"this_property": ["HSE06 single point with band energies (12 atoms, 36 k-points, bands at 4 k-points): 19 s on 16 vCPUs (AMD EPYC).", "r²SCAN+rVV10 single point with independent-particle optics (12 atoms, 4×4×4 k-mesh, 144 bands, k·p interpolation between the k-points): 1.7 min on 4 vCPUs (AMD EPYC).", "r²SCAN+rVV10 single point with independent-particle optics (12 atoms, 4×4×4 k-mesh, 1 k-point for the optics, 27 empty bands): 37 s on 4 vCPUs (AMD EPYC).", "Together these used 14 vCPU-minutes."]}}